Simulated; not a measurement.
{"defect": "Ti in place of Si", "place": "1.5 Å into the amorphous Si₄O₅N₂ from interface 2, Si(001) under Si₄O₅N₂", "stack": "Si₄O₅N₂ on Si(001)", "series": ["an impurity on one Si site of amorphous Si₄O₅N₂ (at atom Si168) in a stack of Si₄O₅N₂ on Si(001), by its element"], "model": "The clean cell has 236 atoms and is 11.5 × 11.5 Å in the plane. It repeats 18 Å of Si and 11 Å of amorphous Si₄O₅N₂, with no vacuum. In the plane the Si has r²SCAN's lattice constant (a = 5.444 Å). The film is one small, fully bonded network of about 2.4 g/cm³, which stands in for the glass. The channel's atoms with one, two and three bonds to O or N number 4, 4 and 1 at interface 1, and 4, 5 and 3 at interface 2. The cell is one of 48 networks that were annealed by switching bonds under a model of springs, with six H atoms on chosen sorts of site. The learned potential PET-MAD relaxed the lowest, and r²SCAN chose among eight for a low energy, a clean gap, a small field in the channel and a usual density. The cell was aged until 47 anneals and pushes with PET-MAD proposed nothing that r²SCAN put 0.01 eV lower. r²SCAN then relaxed its atoms and its period. A real interface has many local structures, and this is only one.", "method": "Plane-wave PAW DFT in our DFT code, with waves that fade out about a cutoff of 510 eV and end at 561, the one k-point (¼, ¼, ¼) and 0.01 eV of Gaussian smearing. The meta-GGA r²SCAN and the screened hybrid HSE06 each relaxed all the atoms, at a fixed lattice. The learned potential PET-MAD, which knows no charge, relaxed 48 starts near this site and proposed 12 forms. Rough neutral single points, and then the relaxed states' orbitals, suggested which charges could be stable with the Fermi level between about -1.6 and 2.7 eV on HSE06's scale below. No charge past ±4 was tried, nor past ±2 in a cell that differs from the clean one only by an O atom or an added H. r²SCAN relaxed the likeliest forms, and some that were built by rule, with the charge 0, −1 or −2. In each charge that it held, it also relaxed any new form among the lowest two that another learned potential found from those forms and 32 or more distortions. That search had two rounds, whose starts and forms are counted together, repeats included. The second had more and other distortions, and handed up to twice as many forms to r²SCAN. HSE06 relaxed the lowest of them and further starts, with the charge 0, −1 or −2. Each charge's lowest state was then solved again, in every functional, with a free spin and a search for lower electronic states. A charge counts only if it stays at the defect. Its periodic images are removed by this study's own solution of Komsa and Pasquarello's model, with a Gaussian charge and a fitted dipole between layers of calculated permittivity, lined up at the far atoms. As a check, HSE06 relaxed each state again in a cell of twice the area, without that search. A layer's band edges are calculated apart, in the same functional on a k-mesh, and lined up by the potential at its inner atoms. They are the bulk material's, and lack a thin layer's confinement, though a monolayer's are those of the lone sheet. A crystal's have r²SCAN's shift from spin–orbit coupling, which nothing else has, and a glass's lie in the tails of its bands. No energy has vibrations or temperature.", "known_errors": "Against 10 measured levels of dangling bonds at Si and SiC under SiO₂, HSE06 was 0.58 eV off on average (28% of the gap). That failed our check, as it did no better between like cases than predicting no change. On Si its +1/0 levels were on average 0.31 eV too low (28%), and its 0/−1 levels 0.13 eV too high (12%). On SiC those of a C adatom over a second-layer C, which may not be the measured centre, were 2.01 eV too high (62%). Against 46 measured levels of main-group defects in bulk crystals, placed in the middle of such stacks' channels, HSE06 gave a value for 43, and was 0.13 eV off on average (7% of the gap). That missed our marks, but beat predicting no change between like cases. Against 24 measured levels of transition metals placed likewise, HSE06 was 0.18 eV off on average (13% of the gap). That passed our check. Against 9 measured levels in insulators, which are less surely assigned, HSE06 gave a value for 7, and was 0.54 eV off on average (8% of the insulator's calculated gap), mostly too low. That missed our marks, but beat predicting no change between like cases. Against 36 measured valence offsets at insulators, HSE06 was 0.73 eV off on average (36% of their size), mostly too low. That missed our marks, but beat predicting no change between like cases. HSE06's isotropic hyperfine couplings were a median of 22% from 9 measured ones. That missed our marks, but beat predicting no change between like cases. A 4×4 k-mesh moved r²SCAN's formation energies of seven defects by up to 0.03 eV (about 1%) in a stack on Si that is 12 Å wide, and a Si vacancy's by 0.18 eV (about 5%) in one of 11 Å. The search for forms had one round unless the method says two, and it can miss a lower one, above all in a glass. After one round, a harder search put some charge over 0.1 eV lower in r²SCAN in 18 of 70 random defects, by 0.55 eV on average (19% of those formation energies) and up to 1.3. After two, a third round did so in 8 of 50 others, by 0.47 eV on average (23% of those formation energies) and up to 1.0. A state with fewer than two unpaired electrons had our DFT code's light search for lower electronic states, and its standard one lowered none of 180 such states. In 139 defects, VASP's r²SCAN levels on the same structures differed by 0.02 eV on average (0.8% of the first layer's HSE06 gap).", "notes": ["The defect may have further levels in its own layer's wider gap, since a charge whose orbital lies in the bands of Si can't be kept on it here.", "At a level outside the gap of Si, one of the two charges would in time give its carrier to those bands. It stays at the defect here, since this thin cell's gap is wider or its own atoms hold it."], "conventions": "Edges, levels and orbitals count from each functional's own valence edge of Si, where that layer comes nearest to the defect. A formation energy has the Fermi level there, and exchanges atoms with hcp Ti and Si. A solid element has its r²SCAN structure, a dense k-mesh, and no spin unless it's Cr, Mn, Fe, Co or Ni. A hybrid's energy for a metal is a doubtful zero, as the program often warned there of an unstable state, and its search lowered Co and Ni by 0.1 to 0.3 eV an atom. Atoms keep their numbers in the clean stack. The near atoms' places count from the defect's centre, with z across the layers. Each is at its periodic image nearest that, so a bond may cross the cell's edge. An IAO charge is an atom's charge in our DFT code's intrinsic atomic orbitals. A distortion includes any shift of whole layers against each other, which so small a cell can exaggerate.", "the_site_in_the_clean_stack_in_HSE06": {"atoms": [{"atom": "Si168", "bonds_angstrom": ["O 1.595", "O 1.607", "O 1.609", "N 1.722"], "bond_angles_degrees": [102.7, 105.7, 108.7, 110.3, 113.8, 115.6], "iao_charge": 1.76}]}, "band_edges_eV": {"HSE06": {"Si": {"valence": 0.0, "conduction": 1.13}, "amorphous Si₄O₅N₂": {"valence": -2.26, "conduction": 3.74}}, "HISS": {"Si": {"valence": 0.0, "conduction": 1.41}, "amorphous Si₄O₅N₂": {"valence": -2.59, "conduction": 4.27}}, "TASK": {"Si": {"valence": 0.0, "conduction": 1.0}, "amorphous Si₄O₅N₂": {"valence": -2.18, "conduction": 4.44}}, "r²SCAN": {"Si": {"valence": 0.0, "conduction": 0.76}, "amorphous Si₄O₅N₂": {"valence": -1.86, "conduction": 3.18}}, "G₀W₀ from HSE06, in the bulk crystal, on HSE06's scale, with no like correction to the defect's levels": {"known_error": "G₀W₀'s edges aren't shown to be better than the hybrids'. It has no vertex terms or vibrations, its gap of Si is 1.41 eV, or 26% over the 1.12 measured at room temperature, and a start from r²SCAN made seven crystals' gaps 6 to 15% narrower.", "Si": {"valence": -0.55, "conduction": 0.86}}}, "lowest held charges as the Fermi level rises through the gap of Si": {"HSE06": ["0"], "HISS": ["0"], "TASK": ["0"], "r²SCAN": ["0"]}, "charge_transition_levels": [{"charges": "0/−1", "eV": {"HSE06": 1.92, "HISS": 1.85, "TASK": 1.63}, "against Si": {"over the conduction edge": ["HSE06", "HISS", "TASK"]}, "in_HSE06": {"both_charges_can_be_the_lowest": true, "mass_weighted_distortion_angstrom_root_u": 3.2, "from the edges of Si, eV": {"over_valence": 1.92, "under_conduction": -0.79}, "from the edges of amorphous Si₄O₅N₂, eV": {"over_valence": 4.18, "under_conduction": 1.83}, "at the fixed atoms of charge −1": {"vertical_level_eV": 0.87, "relaxation_energy_eV": 1.05}, "eV in a cell of twice the area": 1.91}}], "charge_states": [{"charge": "0", "formation_energy_eV": {"HSE06": -0.17, "HISS": -0.13, "r²SCAN": -0.05}, "in_HSE06": {"net_spin_moment_mu_B": 0, "atoms": [{"atom": "Ti237", "bonds_angstrom": {"O201": 1.749, "O225": 1.767, "O210": 1.783, "N133": 1.902}, "bond_angles_degrees": [96.4, 104.9, 105.7, 110.1, 115.4, 124.1], "iao_charge": 1.51}], "new_bonds_angstrom": {"N133–Ti237": 1.9, "O201–Ti237": 1.75, "O210–Ti237": 1.78, "O225–Ti237": 1.77}, "largest_move_of_a_host_atom_angstrom": {"within 5 Å": 0.24, "beyond": 0.14}, "included_correction_for_periodic_images_eV": 0.0, "near_atoms_angstrom": {"Ti237": [0.0, 0.0, 0.0], "O201": [-1.31, 0.03, 1.16], "O225": [1.14, -0.91, 1.01], "O210": [-0.05, -0.89, -1.54], "N133": [0.45, 1.82, -0.31], "Si159": [1.78, 2.04, -1.36], "Si172": [-0.65, 3.03, 0.12], "O228": [2.86, 0.91, -0.91], "Si1": [2.09, -0.57, 2.27], "Si152": [-0.68, -1.97, -2.54], "Si7": [-2.48, -0.25, 2.24], "N123": [-2.23, 2.65, -0.39], "O236": [-1.95, -2.65, -1.79], "O233": [-0.77, 3.25, 1.73], "N143": [1.28, 1.93, -3.01], "O235": [-1.51, 1.96, -2.88], "Si181": [3.81, -0.26, -0.3]}}, "change of HSE06's formation energy in a cell of twice the area, eV": -0.02, "higher_forms_without_the_electronic_search": {"r²SCAN": [{"eV_higher": 0.57, "net_spin_moment_mu_B": 0, "new_bonds_angstrom": {"Si1–Ti237": 2.54, "Si11–O225": 1.65, "N133–Ti237": 1.92, "O201–Ti237": 1.76, "O210–Ti237": 1.8}, "broken_bonds_angstrom": {"Si1–Si11": 3.16}}, {"eV_higher": 0.8, "net_spin_moment_mu_B": 0, "new_bonds_angstrom": {"Si1–Ti237": 2.55, "Si13–O225": 1.64, "N133–Ti237": 1.88, "O201–Ti237": 1.77, "O210–Ti237": 1.81}, "broken_bonds_angstrom": {"Si1–Si13": 3.13}}, {"eV_higher": 1.36, "net_spin_moment_mu_B": 0, "new_bonds_angstrom": {"N133–Ti237": 1.88, "Si159–O214": 1.65, "Si172–O201": 1.65, "O210–Ti237": 1.78, "O225–Ti237": 1.79, "O228–Ti237": 1.82}, "broken_bonds_angstrom": {"Si159–O228": 3.09, "Si172–O214": 2.88}}]}}, {"charge": "−1", "formation_energy_eV": {"HSE06": 1.75, "HISS": 1.72}, "in_HSE06": {"net_spin_moment_mu_B": 1, "atoms": [{"atom": "Ti237", "bonds_angstrom": {"O201": 1.859, "O210": 1.866, "O225": 1.872, "N133": 2.007}, "bond_angles_degrees": [90.7, 95.0, 100.3, 105.4, 125.0, 144.6], "iao_charge": 1.33}], "new_bonds_angstrom": {"N133–Ti237": 2.01, "O201–Ti237": 1.86, "O210–Ti237": 1.87, "O225–Ti237": 1.87}, "largest_move_of_a_host_atom_angstrom": {"within 5 Å": 0.56, "beyond": 0.24}, "hirshfeld_spins": {"Ti237": 0.85}, "hyperfine_couplings_MHz": [{"atom": "Ti237", "isotope": "Ti-47", "isotropic": -24.8, "principal_values": [-47.1, -20.4, -6.8]}, {"atom": "Si1", "isotope": "Si-29", "isotropic": -16.8, "principal_values": [-17.3, -16.6, -16.5]}, {"atom": "O225", "isotope": "O-17", "isotropic": 5.6, "principal_values": [-1.6, 8.6, 9.9]}, {"atom": "O201", "isotope": "O-17", "isotropic": 6.9, "principal_values": [3.5, 7.3, 9.8]}], "localised_orbitals": [{"eV": 1.18, "spin": "up", "filling": 1.0, "share_on_the_near_atoms": 0.97, "largest_shares": {"Ti237": 0.75}}], "included_correction_for_periodic_images_eV": 0.09, "near_atoms_angstrom": {"Ti237": [0.02, -0.1, 0.03], "O201": [-1.15, 0.25, 1.43], "O210": [0.21, -0.96, -1.61], "N133": [0.44, 1.83, -0.33], "O225": [1.03, -1.23, 1.12], "Si159": [1.76, 2.04, -1.35], "Si172": [-0.63, 3.02, 0.12], "Si1": [2.04, -0.68, 2.23], "O228": [2.89, 0.94, -0.93], "Si152": [-0.6, -1.96, -2.53], "Si7": [-2.43, -0.2, 2.24], "N123": [-2.23, 2.67, -0.39], "O236": [-1.86, -2.62, -1.73], "O233": [-0.78, 3.27, 1.74], "N143": [1.29, 1.94, -3.03], "Si181": [3.81, -0.24, -0.31], "O235": [-1.53, 1.98, -2.91]}}, "change of HSE06's formation energy in a cell of twice the area, eV": -0.03}], "charges_tried_and_not_held": {"HSE06": {"−2": "an electron lay in the stack's own empty states, wholly or in part"}, "r²SCAN": {"−1": "an electron lay in the stack's own empty states, wholly or in part", "−2": "an electron lay in the stack's own empty states, wholly or in part"}}, "agreement_of_the_functionals": {"formation_energies_of_one_sign": "2 of 2"}, "run_times": ["r²SCAN relaxation in our DFT code, 11 runs (236 atoms): 58 to 435 s each on 16 vCPUs (AMD EPYC, AMD EPYC 9755, Intel Xeon).", "search of the defect's forms with the learned potential PET-MAD, 2 runs (236 atoms): 255 to 392 s each on 16 vCPUs (AMD EPYC).", "r²SCAN single point with a search for lower states in our DFT code, 2 runs (236 atoms): 93 to 439 s each on 16 vCPUs (AMD EPYC, AMD EPYC 9755).", "r²SCAN rough single points on the proposed forms in our DFT code, 4 runs (236 atoms): 36 to 212 s each on 16 vCPUs (AMD EPYC, Intel Xeon).", "relaxations with a learned potential, and not DFT, 2 runs (236 atoms): 7 to 9 s each on one shared H100.", "HSE06 relaxation in our DFT code, 4 runs (236 atoms): 245 to 2,345 s each on 16 vCPUs (AMD EPYC, Intel Xeon, Intel Xeon 6975P-C).", "HSE06 single point with a search for lower states in our DFT code (236 atoms): 29 s on one H200.", "HSE06 single point with a search for lower states in our DFT code, 3 runs (236 atoms): 774 to 1,285 s each on 32 vCPUs (AMD EPYC, Intel Xeon).", "HISS single point with a search for lower states in our DFT code, 2 runs (236 atoms): 873 to 1,008 s each on 32 vCPUs (Intel Xeon).", "HISS single point with a search for lower states in our DFT code (236 atoms): 48 s on one H200.", "TASK single point with a search for lower states in our DFT code, 3 runs (236 atoms): 90 to 543 s each on 16 vCPUs (AMD EPYC, Intel Xeon, Intel Xeon 6975P-C).", "HSE06 relaxation in our DFT code (472 atoms): 36 s on one H200.", "HSE06 relaxation in our DFT code, 2 runs (472 atoms): 32 to 102 s each on one H100."]}